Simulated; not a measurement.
{"material": "amorphous Ta₆₇Bi₁₇Si₁₆ oxide", "nominal_atomic_percent": {"Bi": 5.23, "O": 69.23, "Si": 4.92, "Ta": 20.62}, "how_its_cells_were_made": "The learned potential PET-MAD-S 1.6 cooled 6 melts of about 101 atoms (starting temperature 3900 to 4500 K) at 85 to 98 K/ps, with its pressure corrected to DFT's, to 45% of their starting temperature, and then to 300 K in a few ps. VASP, in r²SCAN+rVV10 without spin, then relaxed each glass's atoms and volume at 0 K. Springs kept the hot anions from pairing. So fast a quench leaves more disorder than a real glass has, and the composition may really crystallise or unmix.", "cells": 6, "density": {"method": "The volume that VASP's r²SCAN+rVV10 gave after the learned potential's quench.", "known_error": "It was 4% from the measured density (root mean square) in 45 oxide glasses and dense films.", "g_per_cm3": 7.01}, "thermal_conductivity": {"method": "Calculated by the harmonic theory of Allen and Feldman, in r²SCAN+rVV10 without spin, by our plane-wave PAW DFT code. That relaxed each cell's atoms again at its volume, to 0.003 eV/Å, and found its force constants by perturbation theory, at 500 eV and Γ. They were interpolated to 4×4×4 wavevectors, with the long-ranged forces of the Born charges. A mode's diffusivity sums its couplings to the others by the heat flux, and we gave that sum's delta function a Gaussian's standard deviation of 1.1 meV, which is four spacings of the lower half of the modes. The modes have Bose–Einstein statistics, and the structure is frozen at every temperature. Anharmonicity, the long free paths of sound waves, any electrons' heat and a film's interfaces are left out.", "known_error": "It usually reads low, and it failed its check on films. For about 55 bulk oxide glasses at room temperature, it gave a median 0.8 of the measured value, and 0.65 to 1.1 for eight in ten. About a quarter of those were measured as diffusivities, which we multiplied by our own heat capacities. For 19 oxide and nitride films the median was 0.8 too, but that range was 0.5 to 1.6, and it predicted the changes between one laboratory's films no better than assuming none. In–Zn and In–Ga–Zn oxides read 0.45 to 0.75, and no oxide of Hf or Zr could be checked. Other temperatures are nearly unchecked, and the cold values can be much lower still, as Si₃N₄'s was at 100 K.", "numerical_tests": "In tests on three to fourteen oxide cells each, other k-points, a higher cutoff or HSE06 moved the value at 300 K by under 2%. Twice the atoms moved Al₂O₃'s by 2%, and SiO₂'s by −1 ± 8%. VASP's force constants, with our own sum, agreed within 3% in two cells.", "cautions": ["Some of these results are doubtful; see the notes after them."], "at_300_k_w_per_m_k": 0.618, "its_standard_error_over_the_cells": 0.02, "by_cell_at_300_k_w_per_m_k": {"1": 0.666, "2": 0.561, "3": 0.695, "4": 0.588, "5": 0.644, "6": 0.557}, "thermal_diffusivity_at_300_k_mm2_per_s": 0.294, "by_temperature_w_per_m_k": {"100 K": 0.329, "150 K": 0.437, "200 K": 0.516, "250 K": 0.575, "300 K": 0.618, "400 K": 0.677, "500 K": 0.712, "600 K": 0.734}, "notes_on_the_results": {"cautions": ["In cells 1 and 6, some interpolated modes away from Γ are imaginary, and are left out."]}}, "minimum_thermal_conductivity": {"method": "Cahill and Pohl's formula, for comparison, with the speeds of sound from Voigt's averages of VASP's r²SCAN+rVV10 elastic constants. For those a learned potential proposed how the ions follow a strain.", "known_error": "For about 75 oxides and nitrides, the value at 300 K was a median 1.0 times the measured one, and 0.7 to 1.6 for eight in ten. Such cells' Young's moduli average about a fifth under the measured ones, so the speeds are probably a tenth low.", "longitudinal_and_transverse_speeds_km_per_s": [3.83, 2.16], "at_300_k_w_per_m_k": 0.72, "at_high_temperature_w_per_m_k": 0.77}, "thermodynamics": {"method": "Our harmonic sums over the same r²SCAN+rVV10 modes of our DFT code, at constant volume.", "known_error": "They weren't checked against measurements. They leave out anharmonicity, expansion, the glass transition and the configurational entropy.", "heat_capacity_j_per_g_k": {"100 K": 0.134, "150 K": 0.193, "200 K": 0.238, "250 K": 0.273, "300 K": 0.3, "400 K": 0.336, "500 K": 0.358, "600 K": 0.372}, "vibrational_entropy_at_300_k_j_per_k_and_mole_of_atoms": 20.6, "zero_point_energy_mev_per_atom": 73.7}, "vibrations": {"method": "Our sums over the same harmonic r²SCAN+rVV10 modes and Allen–Feldman diffusivities of our DFT code, with the cells pooled. A participation ratio is 1 where all atoms share a mode's energy equally.", "known_error": "They weren't checked against measurements. In four cells of various glasses, VASP's wavenumbers agreed within about 5 cm⁻¹ (root mean square). So small a cell describes the lowest band poorly, and overstates a localised mode's participation ratio.", "columns": ["per cent of the modes", "their mean diffusivity in mm²/s", "per cent of the conductivity at 300 K", "their mean participation ratio at Γ", "per cent of the infrared intensity at Γ, by the Born charges of every cell"], "by_wavenumber_per_cm": {"0 to 100": [12.5, 0.445, 25.7, 0.22, 1.1], "100 to 200": [16.9, 0.314, 23.8, 0.35, 4.2], "200 to 300": [15.4, 0.282, 18.0, 0.38, 11.2], "300 to 400": [13.6, 0.265, 13.4, 0.34, 12.4], "400 to 500": [10.8, 0.188, 6.6, 0.23, 10.4], "500 to 600": [7.7, 0.167, 3.5, 0.17, 14.1], "600 to 700": [7.2, 0.231, 3.7, 0.17, 18.4], "700 to 800": [4.6, 0.328, 2.6, 0.2, 10.2], "800 to 900": [4.2, 0.272, 1.6, 0.17, 7.4], "900 to 1000": [3.9, 0.189, 0.8, 0.12, 4.8], "1000 to 1100": [2.6, 0.111, 0.2, 0.06, 4.4], "1100 to 1200": [0.5, 0.073, 0.0, 0.02, 1.2]}}, "dielectric_response": {"method": "Perturbation theory in r²SCAN+rVV10 by our DFT code, on a shifted 2×2×2 mesh, with the ions' part from the harmonic modes at Γ. One soft mode can dominate that part in a cell, so these are medians over every cell.", "known_error": "These weren't themselves checked against measurements. In 356 oxide cells both constants were a median 2% above those of a method in VASP, whose static constant erred by about 25% against measured oxides. That one was 1.6 to 1.8 times too high for five of nine films with much La or Zr, and only 0.4 to 0.6 of the four highest measured constants, those of Nb₂O₅, SrTa₂O₆, LaLuO₃ and a bismuth borate.", "electronic_dielectric_constant": 4.04, "static_dielectric_constant": 17.2, "mean_born_charges_e": {"Bi": 4.16, "O": -2.4, "Si": 4.0, "Ta": 6.08}}, "run_times": ["r²SCAN+rVV10 relaxation, perturbation theory with a field and Allen–Feldman sums in our DFT code, 6 runs (100 to 101 atoms): 580 to 655 s each on 16 vCPUs (AMD EPYC)."]}